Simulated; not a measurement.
{"formula": "LaHfNi2", "space_group": "P4/mmm", "property": "plasma frequency and Fermi velocity", "method": {"name": "r²SCAN", "program": "The DFT code and BoltzTraP2 26.3.1", "known_error": "In our tests on 28 metals, its plasma frequencies missed the measured ones by 13% in the median and were mostly too high, most of all in the magnets Fe and FeSn, at 1.7 and 2.6 times the measured."}, "notes": ["BoltzTraP2 interpolated the bands from 252 irreducible k-points. The sums over the Fermi surface are at 300 K, without spin–orbit coupling. The plasma frequency is Drude's, unscreened. All electrons are taken to have one mean free path λ, which isn't calculated. Correlations that make electrons heavier are left out."], "structure": {"cell": {"a": 3.236, "c": 7.113}, "sites": [["La", "1a", 0, 0, 0], ["Hf", "1b", 0, 0, 0.5], ["Ni", "2h", 0.5, 0.5, 0.31]], "relaxed_in": "r²SCAN", "starting_structure": "a calculated one from the Alexandria database"}, "values": {"plasma_frequency_eV": 4.99, "rms_fermi_velocity_1e5_m_per_s": 4.59, "resistivity_times_mean_free_path_1e-16_ohm_m2": 9.71, "lowest_plasma_frequency_eV": 3.9, "highest_plasma_frequency_eV": 5.45, "resistivity_times_mean_free_path_along_best_axis_1e-16_ohm_m2": 8.32, "resistivity_times_mean_free_path_along_worst_axis_1e-16_ohm_m2": 14.6}, "ground_state": {"method": "r²SCAN", "program": "dft", "energy_above_hull_meV_per_atom": 85, "magnetic_order": "none"}, "notes_on_the_results": {"notes": ["The plasma frequency is 5.45 eV in the ab plane and 3.90 along c, with a root mean square of 4.99. On their own k-mesh, these sums have 0.84 states per eV and atom at the Fermi level.", "The resistivity times λ is 8.32 × 10⁻¹⁶ Ω m² in the ab plane and 14.6 along c, with a harmonic mean of 9.71."]}, "run_times": {"this_property": ["r²SCAN single point with band energies, 3 runs (4 atoms, 576 k-points): from 9 s (bands at 252 k-points) to 27 s (bands at 320 k-points) on 4 vCPUs, summing to 52 s.", "BoltzTraP2, band interpolation and Boltzmann transport, 2 runs (4 atoms, 4 bands): 6 s (105 irreducible k-points) and 7 s (252 irreducible k-points) on 4 vCPUs (AMD EPYC).", "Together these used 4.3 vCPU-minutes."]}}